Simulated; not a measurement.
{"formula": "Rb3Sr3IrO8", "space_group": "R-3m", "property": "Bader charges", "method": {"name": "r²SCAN, with Bader's analysis of the density", "program": "our DFT code", "known_error": "In our tests on over 100 crystals, our DFT code's and VASP's mean charges of an element differed by 0.01 e in the median, and by about 0.3 e at most, in perchlorates, where our DFT code's match a calculation with all the electrons."}, "notes": ["Sites are numbered by element in the order of the structure's list, and are given only where an element's atoms differ by 0.05 e or more.", "A Bader charge is not an oxidation state: in a salt it's usually smaller, and in an alloy it also counts how the atoms share the space.", "Our own script averages the atoms' charges, and gives any maximum of the density on a bond between two like atoms of a non-metal or metalloid to those atoms.", "Electrons between the atoms, as in an electride, count as an atom's unless the density has a maximum there.", "The values leave out spin–orbit coupling.", "The remaining notes are on the crystal's structure and ground state.", "Without a U, r²SCAN can turn an insulating oxide or halide with moments into a metal.", "The magnetic orders were compared without spin–orbit coupling, which is strong on Ir, and can change which is lowest.", "r²SCAN can give a metal moments that are too large, or that the real one lacks, and can choose the wrong order."], "caution": "The crystal's structure or ground state is in some doubt; see the notes after the results.", "structure": {"cell": {"a": 7.169, "c": 19.523}, "sites": [["Rb", "9d", 0.5, 0, 0.5], ["Sr", "9e", 0.5, 0, 0], ["Ir", "3a", 0, 0, 0], ["O", "6c", 0, 0, 0.2697], ["O", "18h", 0.1292, 0.8708, 0.0554]], "relaxed_in": "r²SCAN", "starting_structure": "a calculated one from the Alexandria database"}, "values": {"mean_charges_e": {"Rb": 0.83, "Sr": 1.58, "Ir": 2.33, "O": -1.19}, "charges_of_unlike_sites_e": {"O1": -1.42, "O2": -1.12}, "mean_basin_volumes_Å3": {"Rb": 25.0, "Sr": 17.9, "Ir": 10.6, "O": 16.4}}, "ground_state": {"method": "r²SCAN", "program": "our DFT code", "energy_above_hull_meV_per_atom": 75, "magnetic_order": "ferromagnetic"}, "notes_on_the_results": {"notes": ["The basins leave out 7% of the cell, where the density is under 0.001 electrons per bohr³.", "The remaining notes are on the crystal's structure and ground state.", "The Ir ions lie on a symmetry axis and, by a rough count from the net moment, may have their d level partly filled. Uniform strains that split it led to no clearly lower state, but no run started from a Jahn–Teller distortion that alternates from ion to ion. So r²SCAN could have missed a gap that needs such a distortion, or an order of the orbitals or charges.", "The ground state's Fermi level lies about 0.2 eV below a gap of about 0.5 eV, with 1 hole between them for every 15 atoms.", "Spin–orbit coupling takes the ground state's density of states at the Fermi level from 0.52 to 0.41 per eV per atom."]}, "run_times": {"this_property": ["Our DFT code, r²SCAN single point with Bader charges (15 atoms, 8×8×8 k-mesh, spin-polarised): 41 s on 16 vCPUs (Intel Xeon)."]}}